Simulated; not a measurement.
{"formula": "BaCuSF", "space_group": "P4/nmm", "property": "relaxed structure and ground state", "method": {"name": "r²SCAN0", "program": "dft", "in_general": "The crystal is relaxed with density functional theory in a plane-wave PAW code, using r²SCAN0, a hybrid of r²SCAN with a quarter of exact exchange, with spin. DFT starts from a learned potential's guess (PET-MAD or PET-OMat) where that lies near the starting structure, and from the starting structure too where the guess goes far. A few collinear magnetic orders are tried wherever a moment survives, and the relaxation keeps the starting symmetry unless such an order lowers it. All this is at 0 K, for perfectly ordered crystals, without zero-point energy, spin–orbit coupling, a Hubbard U or long-range dispersion forces. Here r²SCAN relaxes each crystal first and searches its magnetic orders. r²SCAN0 then relaxes it again on a coarser k-mesh, and its energy is corrected to the usual mesh by the change that r²SCAN shows between the two. In HSE06, where we tested it, that leaves an error of about 2 meV per atom in an insulator, and up to 20 in a metal. Where both functionals give a crystal no moments and a gap of over 0.15 eV, and r²SCAN shows that the coarser mesh displaces its structure, that is corrected in the same way.", "caveats": ["r²SCAN0 is meant for wide gaps. In our tests, those that it put under 5 eV were 0.8 eV too wide on average."]}, "structure": {"origin_choice": 2, "cell": {"a": 4.105, "c": 9.025}, "sites": [["Ba", "2c", 0.25, 0.25, 0.3221], ["Cu", "2a", 0.75, 0.25, 0], ["S", "2c", 0.25, 0.25, 0.8544], ["F", "2b", 0.75, 0.25, 0.5]], "relaxed_in": "r²SCAN0", "starting_structure": "a calculated one from the Materials Project", "before_relaxation": {"space_group": "P4/nmm", "origin_choice": 2, "cell": {"a": 4.13, "c": 9.106}, "sites": [["Ba", "2c", 0.25, 0.25, 0.3199], ["Cu", "2a", 0.75, 0.25, 0], ["S", "2c", 0.25, 0.25, 0.8565], ["F", "2b", 0.75, 0.25, 0.5]]}}, "values": {"volume_Å3_per_atom": 19.01, "density_g_per_cm3": 5.5, "formation_energy_eV_per_atom": -2.422, "band_gap_eV": 3.74, "least_direct_gap_eV": 3.74, "magnetic_order": "none"}, "notes_on_the_results": {"notes": ["Relaxed BaCuSF: space group P4/nmm, 8 atoms in the primitive cell, 19.01 Å³ per atom, 5.50 g/cm³", "Neighbours: Ba has 4 F at 2.61 Å and 4 S at 3.31 Å [BaF₄S₄ square antiprism]. Cu has 4 S at 2.44 Å and 4 Cu at 2.90 Å [CuS₄ tetrahedron, angles 107 to 115°]. S has 4 Cu at 2.44 Å and 4 Ba at 3.31 Å. F has 4 Ba at 2.61 Å. The shortest Ba–Cu distance is 3.56 Å.", "Formation energy: −2.422 eV per atom, from bcc Ba (space group Im-3m), fcc Cu (space group Fm-3m), orthorhombic S₈ (space group Fddd) and F₂ molecules.", "Magnetism: no moments.", "r²SCAN had relaxed the crystal to 18.99 Å³ per atom.", "Band gap (r²SCAN0): 3.74 eV, direct, at Γ. On this structure r²SCAN's gap is 1.90 eV, and direct. r²SCAN0 is meant for wide gaps. In our tests, those that it put under 5 eV were 0.8 eV too wide on average."]}, "run_times": {"this_calculation": ["r²SCAN single point, 4 runs (8 atoms): from 4 s (36 k-points) to 9 s (64 k-points, spin-polarised) on 4 vCPUs, summing to 27 s.", "r²SCAN relaxation (8 atoms, 64 k-points, 5 steps): 10 s on 4 vCPUs (Intel Xeon 6975P-C).", "r²SCAN0 relaxation (8 atoms, 36 k-points, 5 steps): 22 s on 16 vCPUs (AMD EPYC).", "r²SCAN single point with band energies, 2 runs (8 atoms, 64 k-points): 4 s (bands at 3 k-points) and 9 s (bands at 63 k-points) on 4 vCPUs (AMD EPYC).", "r²SCAN0 single point (8 atoms, 64 k-points): 17 s on 16 vCPUs (Intel Xeon).", "Together these used 14 vCPU-minutes."]}}